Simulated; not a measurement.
{"formula": "CaPd2Zn5", "space_group": "Immm", "property": "relaxed structure and formation energy", "method": {"name": "r²SCAN", "program": "dft", "known_error": "On alloys and other crystals with few anions or none in our tests, it missed measured formation enthalpies by 0.05 eV per atom and volumes by 1.5% on average. Its competing phases and elements may have used any of our builds. Put on one zero, their energies agreed within 0.13 meV per atom in nine of ten, but about one magnetic run in fifty ended in another state."}, "notes": ["A learned potential took the relaxation's first steps, and DFT finished it. No distortion of lower symmetry was looked for, except any that an order of spins or orbitals brings, so the crystal may be unstable against one.", "The hull is built from a list of measured and predicted phases of these elements, in the same method. Most of those were relaxed by a learned potential and then loosely by DFT, which in a few left the potential's cell as it was.", "In our tests the cohesive energies of 22 transition metals missed by 0.4 eV per atom on average, and a compound carries its elements' errors in proportion.", "The states at the Fermi level are averaged over about 0.1 eV.", "A label such as Zn1 counts that element's sites, in the structure's order.", "The formation energy is relative to fcc Ca, fcc Pd (ferromagnetic in r²SCAN, unlike the real metal; the moments lower that metal by about 10 meV per Pd atom) and hcp Zn.", "Our list of phases has no other structure of this formula, so none was compared."], "structure": {"cell": {"a": 3.885, "b": 7.352, "c": 9.788}, "sites": [["Ca", "2a", 0, 0, 0], ["Pd", "4j", 0.5, 0, 0.2461], ["Zn", "2d", 0.5, 0, 0.5], ["Zn", "8l", 0, 0.186, 0.3562]], "relaxed_in": "r²SCAN", "before_relaxation": {"source": "a calculated one from the Alexandria database", "space_group": "Immm", "cell": {"a": 3.758, "b": 7.703, "c": 9.933}, "sites": [["Ca", "2a", 0, 0, 0], ["Pd", "4j", 0.5, 0, 0.2438], ["Zn", "2d", 0.5, 0, 0.5], ["Zn", "8l", 0, 0.1924, 0.3566]]}}, "values": {"formation_energy_eV_per_atom": -0.384, "energy_above_hull_meV_per_atom": 100, "cohesive_energy_eV_per_atom": 2.59, "band_gap_eV": 0.0, "states_at_fermi_level_per_eV_per_atom": 0.36, "unenhanced_sommerfeld_coefficient_mJ_per_K2_per_mol_of_atoms": 0.84, "density_g_per_cm3": 6.89, "volume_Å3_per_atom": 17.48, "magnetic_order": "none", "dimensions_of_bonding": 3, "is_polar": false, "nearest_neighbours_Å": {"Pd–Zn": 2.49, "Ca–Pd": 3.09}, "neighbours": {"Ca": "4 Pd at 3.09 Å and 14 Zn (8 at 3.33, 2 at 3.68 and 4 at 3.75 Å)", "Pd": "7 Zn (1 at 2.49, 2 at 2.52 and 4 at 2.61 Å) and 2 Ca at 3.09 Å", "Zn1": "2 Pd at 2.49 Å (180° apart), 8 Zn at 2.76 Å and 2 Ca at 3.68 Å", "Zn2": "3 Pd (1 at 2.52 and 2 at 2.61 Å), 6 Zn at 2.74 to 3.00 Å and 2 Ca at 3.33 Å"}, "shortest_distances_of_other_pairs_Å": {"Ca–Ca": 3.89, "Pd–Pd": 3.89}, "lowest_mixture_of_other_formulas": [{"formula": "Ca2Pd4Zn13", "space_group": "R3m", "share_of_atoms": 0.679, "formation_energy_eV_per_atom": -0.43, "structure_is_from": "our own calculations"}, {"formula": "CaPd2Zn3", "space_group": "P6/mmm", "share_of_atoms": 0.321, "formation_energy_eV_per_atom": -0.596, "structure_is_by_analogy": true}], "energy_above_that_mixture_meV_per_atom": 100}, "notes_on_the_results": {"notes": ["No lower state came from starting with parallel spins."]}, "run_times": {"relaxation_and_ground_state": ["The learned potential PET-MAD, first guess at the structure, which DFT may not use (8 atoms): 16 s on 4 vCPUs (AMD EPYC).", "r²SCAN single point, 5 runs (8 atoms): from 12 s (72 k-points, spin-polarised) to 28 s (640 k-points) on 4 vCPUs (Intel Xeon), summing to 94 s.", "r²SCAN relaxation, 2 runs (8 atoms, 5 steps): 13 s (288 k-points) and 15 s (640 k-points) on 16 vCPUs (Intel Xeon).", "r²SCAN single point with band energies (8 atoms, 320 k-points, bands at 286 k-points): 10 s on 16 vCPUs (AMD EPYC).", "Together these used 17 vCPU-minutes."]}}